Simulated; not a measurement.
{"material": "amorphous SiO₂/largely crystalline HfO₂ with an oxide layer of 75% Ti and 25% V", "family": "dipole layers between amorphous silica and largely crystalline hafnia", "design": {"dopant": "V", "codopant": "Ti", "share": 75}, "added_cations_1e14_per_cm2": {"Ti": 5.44, "V": 1.81}, "method": "Learned potentials made this structure. NEP89 quenched the two films, and PET-MAD relaxed them, and then, with every mass set to 25 u, melted the middle of the stack at 5000 K, held it at 3200 K for 4.5 ps, cooled it to 1400 K in 9 ps and then to 100 K, and relaxed it. r²SCAN at 500 eV (PAW, Γ point, dipole correction) then relaxed it for up to 12 steps, towards 0.12 eV/Å. Atoms tagged 0 stayed where the potentials put them, and those tagged 2 moved as one body. The undoped stacks' and crystalline oxides' values were calculated beforehand in the DFT code, with the same PAW files. A threshold shift is the vacuum step of a blank, which is the same stack with a layer of HfO₂, less this stack's.", "check_against_measurements": "This method missed its check: for six elements, differences between mean shifts were 0.32 V off, where 0.25 was allowed and predicting no change gives 0.44. That supports a large change's direction, and not its size. The other quantities are unchecked. Measured with Ti alone, in other stacks: about +0.25 V for 1 nm of its oxide (Maeng et al., Applied Physics Letters 96, 082905, 2010). No measured shift was compared for V.", "limits": "There is no silicon channel, gate metal or fixed charge, and the layer was put at the interface by hand. The potentials have no explicit long-range electrostatics. PET-MAD's energies favour large dipoles more than r²SCAN's do, so it probably exaggerates differences between layers. The slab's free faces can set its gap. The melt's height is fixed by an assumed volume for each oxide, which the added thickness mostly repeats.", "note": "This is one small glass. Its step scatters from glass to glass by 0.6 to 1.2 V, depending on the layer, so only the mean of many is a prediction. A state's shares are as the DFT code divides it among the atoms, and another division would give other shares.", "zero_of_the_shifts": "The blank only adds HfO₂ to HfO₂, which should shift nothing, yet its vacuum step lies 0.26 ± 0.05 V from that of the stack with no layer, for an unknown cause. So the zero of these shifts is unsure by about that much, and those from the blank were mostly more negative than the measured ones. This layer's mean shift is negative from the blank and positive from the stack with no layer, so the calculation doesn't show which way it moves a threshold.", "threshold_shift_of_all_cells_V": {"mean": -0.18, "standard_error": 0.066, "cells": 126, "mean_from_the_stack_with_no_layer": 0.095}, "r2SCAN": {"vacuum_step_hafnia_less_silica_eV": -1.938, "slab_gap_eV": 2.278, "highest_filled_state_shares": {"Si": 0.02, "O": 0.95, "Hf": 0.01, "Ti": 0.02, "V": 0.01}, "lowest_empty_state_shares": {"Si": 0.0, "O": 0.22, "Hf": 0.01, "Ti": 0.07, "V": 0.7}, "threshold_shift_V": 0.025, "largest_force_left_eV_per_angstrom": 0.091, "dopants": {"Ti": {"effective_coordination_number": 4.59, "oxygen_bond_angstrom": 1.877, "share_of_its_oxygens_on_Si": 0.24, "share_of_its_oxygens_on_Hf": 0.6}, "V": {"effective_coordination_number": 4.19, "oxygen_bond_angstrom": 1.745, "share_of_its_oxygens_on_Si": 0.12, "share_of_its_oxygens_on_Hf": 0.38}}, "Si_O_Si_bridges": 44, "oxygens_on_one_Si": 8, "O_O_bonds": 0}, "structure_from_the_learned_potentials": {"cell_angstrom": [10.5, 10.5, 29.0], "elements": "Si Si O O O O Si Si O Si Si Si O O Si O O O O O Si Si Si O Si Si O O Si Si O Si O O O O O Si Si O O O O O O O O O O O Si O Si O O O Si O O O Si O O O O O O O O Si Si O O O O O O O O Hf Hf O Hf Hf O O Hf O O Hf Hf O O O Hf O O O O O O O Hf O O Hf Hf Hf Hf O O Hf Hf O O O Hf Hf O O O O O O Hf O O Hf Hf O O O O Hf O O Hf O O O Hf O Hf O Ti V O O O O O O Ti O O O V Ti Ti O O Ti Ti O O O O O O", "tags": "0101000101110111110101010110000011101111000110111011010110100001100110101222221122222221122112121212111111122221122122211121221212122111112211111111111111111111111111111", "positions_angstrom": [[0.085, 1.847, 6.179], [1.136, 8.27, 9.242], [5.733, 1.923, 8.841], [0.435, 3.828, 13.972], [9.48, 2.924, 5.547], [9.494, 8.159, 6.118], [8.336, 3.964, 6.174], [1.231, 0.157, 11.205], [6.788, 7.422, 5.889], [2.714, 2.645, 10.883], [6.831, 1.727, 10.004], [2.828, 7.174, 13.348], [6.843, 3.628, 5.6], [3.559, 7.36, 11.899], [4.992, 7.21, 11.135], [1.83, 3.734, 11.64], [5.602, 5.675, 11.337], [10.177, 0.348, 11.586], [8.656, 5.58, 6.07], [7.542, 4.606, 15.317], [0.212, 9.227, 6.47], [9.189, 4.844, 11.043], [4.4, 2.756, 8.446], [4.015, 7.415, 14.431], [8.275, 7.118, 6.55], [8.794, 7.4, 9.614], [1.557, 9.273, 10.424], [4.267, 8.167, 5.107], [3.259, 9.254, 5.858], [3.869, 7.798, 8.226], [1.657, 8.867, 5.746], [5.261, 3.991, 5.861], [2.121, 0.125, 12.558], [8.384, 6.007, 10.27], [7.979, 9.666, 12.797], [4.216, 2.88, 5.236], [1.768, 1.439, 10.331], [3.118, 1.21, 13.215], [6.432, 4.341, 11.849], [3.553, 3.321, 9.685], [1.594, 2.156, 5.63], [10.28, 0.24, 5.983], [2.362, 7.375, 8.654], [4.761, 7.685, 9.585], [8.53, 0.076, 14.95], [8.092, 7.309, 8.171], [8.319, 1.636, 9.332], [4.107, 2.028, 16.469], [6.496, 3.094, 10.818], [3.715, 9.208, 7.428], [0.899, 2.466, 14.752], [8.216, 8.715, 10.33], [5.203, 6.975, 5.786], [5.899, 3.782, 13.286], [8.313, 3.641, 7.755], [6.655, 0.325, 10.818], [7.2, 9.392, 11.406], [0.012, 2.103, 7.78], [10.412, 7.319, 9.662], [4.516, 6.73, 7.226], [3.172, 1.799, 5.906], [5.078, 5.465, 5.161], [3.427, 1.845, 7.518], [10.439, 5.387, 11.912], [9.695, 3.711, 9.953], [3.462, 0.288, 5.35], [4.916, 3.97, 7.473], [6.027, 8.312, 11.723], [3.761, 2.032, 11.965], [9.313, 2.744, 8.648], [1.116, 4.658, 12.752], [0.502, 9.185, 8.088], [8.026, 4.558, 12.155], [4.421, 4.222, 22.08], [1.944, 2.466, 23.838], [4.753, 5.972, 23.892], [10.003, 2.464, 23.892], [1.944, 5.969, 23.838], [5.766, 4.277, 18.052], [7.002, 5.644, 16.802], [3.31, 9.468, 22.365], [7.193, 9.47, 23.836], [5.898, 7.718, 23.466], [0.646, 4.214, 23.467], [4.42, 0.72, 22.081], [1.893, 7.719, 21.879], [0.646, 7.715, 23.466], [2.202, 5.685, 13.342], [3.166, 4.259, 18.304], [0.649, 0.715, 23.468], [8.561, 9.467, 22.364], [6.125, 9.34, 14.774], [6.426, 1.635, 15.259], [9.673, 0.716, 22.08], [4.355, 2.583, 18.381], [7.143, 7.715, 21.879], [8.888, 0.819, 18.178], [1.944, 9.467, 23.838], [0.644, 9.716, 19.331], [7.195, 5.97, 23.839], [8.313, 2.514, 20.196], [3.009, 9.376, 20.277], [7.007, 4.131, 19.77], [0.533, 6.581, 15.799], [5.827, 2.384, 19.807], [1.654, 7.704, 19.778], [1.711, 4.224, 19.749], [3.309, 5.971, 22.365], [5.896, 0.718, 23.467], [4.752, 9.468, 23.892], [7.191, 2.467, 23.836], [9.545, 9.136, 18.095], [4.326, 9.363, 18.622], [10.004, 5.965, 23.89], [1.893, 4.218, 21.882], [5.618, 7.758, 18.202], [8.56, 2.465, 22.366], [8.56, 5.966, 22.364], [4.75, 2.471, 23.893], [8.379, 9.341, 19.981], [8.238, 2.159, 13.159], [0.732, 2.572, 16.358], [9.671, 4.214, 22.081], [0.662, 2.314, 19.323], [3.31, 2.47, 22.364], [7.143, 0.717, 21.88], [3.053, 2.567, 20.236], [5.895, 4.219, 23.468], [9.869, 2.829, 17.753], [7.14, 4.219, 21.882], [8.332, 5.926, 20.297], [1.893, 0.72, 21.88], [9.671, 7.717, 22.078], [6.965, 7.71, 19.734], [4.361, 9.465, 16.553], [3.008, 5.971, 20.21], [7.197, 0.769, 19.64], [0.5, 5.925, 20.275], [4.422, 7.72, 22.078], [10.003, 9.465, 23.891], [1.846, 0.756, 19.808], [0.136, 7.454, 18.439], [4.343, 5.982, 18.532], [5.813, 5.939, 19.956], [9.202, 0.668, 13.145], [7.783, 8.94, 14.996], [9.176, 7.955, 14.438], [7.922, 9.347, 16.788], [2.42, 2.241, 14.245], [0.18, 9.174, 16.387], [8.218, 7.128, 18.122], [8.35, 4.474, 18.163], [7.203, 3.086, 14.359], [0.099, 1.191, 14.172], [0.326, 4.586, 18.231], [4.96, 6.1, 16.526], [0.336, 7.992, 15.109], [7.77, 0.888, 16.514], [4.868, 0.648, 15.702], [3.075, 7.68, 18.336], [6.955, 7.288, 15.602], [9.677, 5.917, 18.918], [5.118, 7.859, 15.747], [5.867, 9.608, 19.908], [8.579, 2.456, 16.223], [1.593, 8.15, 13.818], [6.24, 0.806, 17.751], [4.216, 0.424, 14.06], [3.389, 0.709, 18.534]]}, "structure_after_r2SCAN": {"cell_angstrom": [10.5, 10.5, 29.0], "elements": "Si Si O O O O Si Si O Si Si Si O O Si O O O O O Si Si Si O Si Si O O Si Si O Si O O O O O Si Si O O O O O O O O O O O Si O Si O O O Si O O O Si O O O O O O O O Si Si O O O O O O O O Hf Hf O Hf Hf O O Hf O O Hf Hf O O O Hf O O O O O O O Hf O O Hf Hf Hf Hf O O Hf Hf O O O Hf Hf O O O O O O Hf O O Hf Hf O O O O Hf O O Hf O O O Hf O Hf O Ti V O O O O O O Ti O O O V Ti Ti O O Ti Ti O O O O O O", "tags": "0101000101110111110101010110000011101111000110111011010110100001100110101222221122222221122112121212111111122221122122211121221212122111112211111111111111111111111111111", "positions_angstrom": [[0.085, 1.847, 6.179], [1.133, 8.24, 9.218], [5.733, 1.923, 8.841], [0.715, 3.682, 14.116], [9.48, 2.924, 5.547], [9.494, 8.159, 6.118], [8.336, 3.964, 6.174], [1.403, 0.046, 11.218], [6.788, 7.422, 5.889], [2.849, 2.505, 10.914], [6.852, 1.692, 9.974], [3.131, 6.926, 13.38], [6.843, 3.628, 5.6], [3.732, 7.298, 11.93], [5.119, 7.178, 11.09], [1.866, 3.472, 11.713], [5.702, 5.633, 11.302], [10.361, 0.326, 11.586], [8.656, 5.58, 6.07], [7.852, 4.211, 15.302], [0.212, 9.227, 6.47], [9.272, 4.798, 11.089], [4.4, 2.756, 8.446], [4.392, 7.004, 14.418], [8.275, 7.118, 6.55], [8.838, 7.358, 9.595], [1.596, 9.141, 10.458], [4.267, 8.167, 5.107], [3.259, 9.254, 5.858], [3.869, 7.798, 8.226], [1.657, 8.867, 5.746], [5.261, 3.991, 5.861], [2.306, -0.029, 12.566], [8.477, 5.998, 10.349], [8.126, 9.665, 12.719], [4.216, 2.88, 5.236], [1.994, 1.265, 10.309], [3.344, 1.022, 13.219], [6.501, 4.298, 11.83], [3.604, 3.299, 9.733], [1.594, 2.156, 5.63], [10.28, 0.24, 5.983], [2.362, 7.375, 8.654], [4.786, 7.675, 9.572], [8.833, -0.141, 14.98], [8.092, 7.309, 8.171], [8.337, 1.613, 9.309], [4.528, 1.627, 16.501], [6.568, 3.053, 10.812], [3.715, 9.208, 7.428], [1.157, 2.269, 14.818], [8.338, 8.719, 10.281], [5.203, 6.975, 5.786], [5.953, 3.701, 13.26], [8.313, 3.641, 7.755], [6.688, 0.283, 10.778], [7.316, 9.38, 11.355], [0.012, 2.103, 7.78], [10.449, 7.232, 9.59], [4.516, 6.73, 7.226], [3.172, 1.799, 5.906], [5.078, 5.465, 5.161], [3.427, 1.845, 7.518], [10.541, 5.213, 12.015], [9.726, 3.689, 9.958], [3.462, 0.288, 5.35], [4.916, 3.97, 7.473], [6.177, 8.26, 11.66], [3.929, 1.904, 11.979], [9.313, 2.744, 8.648], [1.252, 4.475, 12.809], [0.502, 9.185, 8.088], [8.086, 4.499, 12.182], [5.038, 3.854, 22.116], [2.562, 2.099, 23.873], [5.371, 5.604, 23.927], [10.62, 2.097, 23.928], [2.562, 5.602, 23.874], [6.328, 3.935, 18.082], [7.522, 5.312, 16.804], [3.928, 9.101, 22.4], [7.811, 9.103, 23.872], [6.516, 7.35, 23.502], [1.264, 3.846, 23.503], [5.038, 0.352, 22.116], [2.51, 7.352, 21.915], [1.263, 7.348, 23.502], [2.418, 5.487, 13.28], [3.745, 3.864, 18.348], [1.266, 0.347, 23.503], [9.179, 9.1, 22.4], [6.514, 9.007, 14.72], [6.771, 1.361, 15.257], [10.29, 0.348, 22.115], [4.95, 2.165, 18.421], [7.761, 7.348, 21.915], [9.363, 0.389, 18.264], [2.562, 9.099, 23.873], [1.206, 9.339, 19.363], [7.812, 5.603, 23.875], [8.946, 2.2, 20.163], [3.609, 9.001, 20.31], [7.58, 3.804, 19.801], [0.602, 6.299, 15.741], [6.418, 2.064, 19.898], [2.226, 7.361, 19.803], [2.304, 3.842, 19.785], [3.927, 5.603, 22.401], [6.513, 0.35, 23.503], [5.37, 9.1, 23.927], [7.808, 2.099, 23.872], [10.027, 8.778, 18.148], [4.897, 8.982, 18.633], [10.621, 5.598, 23.925], [2.511, 3.85, 21.917], [6.164, 7.355, 18.315], [9.177, 2.097, 22.401], [9.178, 5.598, 22.4], [5.368, 2.104, 23.928], [8.959, 8.97, 20.079], [8.396, 2.049, 13.098], [1.047, 2.262, 16.432], [10.288, 3.846, 22.116], [1.249, 1.933, 19.4], [3.928, 2.103, 22.4], [7.76, 0.35, 21.916], [3.661, 2.178, 20.269], [6.513, 3.852, 23.504], [10.31, 2.474, 17.949], [7.758, 3.852, 21.917], [8.932, 5.586, 20.34], [2.511, 0.353, 21.915], [10.289, 7.349, 22.113], [7.538, 7.357, 19.803], [4.88, 9.073, 16.552], [3.612, 5.597, 20.251], [7.75, 0.422, 19.704], [1.109, 5.592, 20.307], [5.039, 7.352, 22.114], [10.62, 9.098, 23.927], [2.418, 0.367, 19.848], [0.726, 7.116, 18.441], [4.91, 5.596, 18.595], [6.398, 5.555, 20.027], [9.388, 0.556, 13.128], [8.168, 8.695, 15.056], [9.537, 7.894, 14.261], [8.32, 9.058, 16.838], [2.677, 1.99, 14.322], [0.576, 8.885, 16.395], [8.794, 6.878, 18.196], [8.894, 4.237, 18.185], [7.26, 2.88, 14.225], [0.28, 1.084, 14.178], [0.867, 4.196, 18.339], [5.486, 5.776, 16.55], [0.627, 7.748, 15.092], [8.149, 0.622, 16.589], [5.235, 0.306, 15.608], [3.631, 7.306, 18.363], [7.453, 6.98, 15.634], [10.272, 5.6, 18.955], [5.559, 7.48, 15.685], [6.449, 9.265, 19.92], [8.9, 2.182, 16.538], [1.987, 7.941, 13.96], [6.674, 0.566, 17.863], [4.5, 0.202, 13.985], [3.946, 0.316, 18.57]]}, "run_times": ["melt and quench of 2 cells with the learned potential PET-MAD, 64 runs (169 atoms): 1,965 to 6,290 s each on 4 vCPUs (AMD EPYC, Intel Xeon).", "r²SCAN relaxation, 128 runs (169 atoms): 113 to 1,026 s each on 16 vCPUs (AMD EPYC, Intel Xeon).", "HSE06 single point, 4 runs (169 atoms): 698 to 1,092 s each on 16 vCPUs (AMD EPYC, Intel Xeon)."]}